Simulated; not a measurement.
{"formula": "Ra2Cu(OH)6", "space_group": "P2_1/c", "property": "relaxed structure and formation energy", "method": {"name": "r²SCAN+U (U = 3 eV on Cu)", "program": "dft", "known_error": "On oxides, oxysalts and halides of mono- and divalent Cu in our tests, each left out of the fit of its elements' energies, it missed measured formation enthalpies by 0.02 eV per atom on average."}, "notes": ["A learned potential took the relaxation's first steps, and DFT finished it. No distortion of lower symmetry was looked for, except any that an order of spins or orbitals brings, so the crystal may be unstable against one.", "The values with spin–orbit coupling rest on a further run, with no atom moved and the spins started along c. All the others leave it out.", "The hull is built from a list of measured and predicted phases of these elements, in the same method. Most of those were relaxed by a learned potential and then loosely by DFT, which in a few left the potential's cell as it was.", "The energies of the metals with a U, and of O₂, F₂ and Cl₂, each have a shift that is fitted to measured formation enthalpies.", "The formation energy leaves out zero-point energy, which matters with so much hydrogen.", "A label such as O1 counts that element's sites, in the structure's order.", "The formation energy is relative to bcc Ra, Cu's fitted energy, O₂'s fitted energy and H₂ molecules.", "Our list of phases has no other structure of this formula, so none was compared.", "Nearly all the compounds of Ra from which the hull is built are copies of like elements' compounds, so a missing competing phase is likelier than usual.", "Radium has no stable isotope, so this crystal is radioactive.", "In our tests on ten oxides and oxychlorides of divalent Cu, the gap in r²SCAN with a U missed measured ones by 0.4 eV on average, and was from 1.0 too narrow to 0.4 too wide.", "r²SCAN+U can choose the wrong magnetic order, or give one to a crystal that really has none."], "caution": "Some of these results are doubtful; see the notes after them.", "structure": {"cell": {"a": 6.145, "b": 6.655, "c": 10.245, "beta": 123.96}, "sites": [["Ra", "4e", 0.2827, 0.0658, 0.748], ["Cu", "2a", 0, 0, 0], ["O", "4e", 0.1434, 0.0249, 0.2246], ["O", "4e", 0.1896, 0.7454, 0.0364], ["O", "4e", 0.4533, 0.2547, 0.0587], ["H", "4e", 0.2698, 0.5808, 0.7879], ["H", "4e", 0.2765, 0.7426, 0.9805], ["H", "4e", 0.3585, 0.1419, 0.4804]], "relaxed_in": "r²SCAN+U (U = 3 eV on Cu)", "before_relaxation": {"source": "a guess, made by putting other elements into another crystal's structure, with its cell estimated from like compounds, by learned potentials and a fit to DFT's volumes", "space_group": "P2_1/c", "cell": {"a": 6.083, "b": 6.636, "c": 10.191, "beta": 123.88}, "sites": [["Ra", "4e", 0.2884, 0.0711, 0.7496], ["Cu", "2a", 0, 0, 0], ["O", "4e", 0.1576, 0.0264, 0.2355], ["O", "4e", 0.1951, 0.7275, 0.0352], ["O", "4e", 0.4296, 0.243, 0.055], ["H", "4e", 0.2767, 0.5844, 0.7986], ["H", "4e", 0.2825, 0.7268, 0.9785], ["H", "4e", 0.333, 0.1515, 0.4766]]}}, "values": {"formation_energy_eV_per_atom": -1.639, "energy_above_hull_meV_per_atom": 0, "band_gap_eV": 2.49, "gap_is_direct": false, "least_direct_gap_eV": 3.31, "density_g_per_cm3": 5.9, "volume_Å3_per_atom": 11.58, "magnetic_order": "ferromagnetic", "kind_of_order_is_decided_in_this_method": false, "net_moment_μB_per_formula_unit": 1.0, "formation_energy_with_spin_orbit_eV_per_atom": -1.639, "band_gap_with_spin_orbit_eV": 2.48, "dimensions_of_bonding": 3, "is_polar": false, "nearest_neighbours_Å": {"O–H": 0.97, "Cu–O": 1.96, "Ra–O": 2.74}, "neighbours": {"Ra": "8 O at 2.74 to 3.01 Å [1 more O at 3.43 Å]", "Cu": "4 O (2 at 1.96 and 2 at 1.97 Å) [CuO₄ square]", "O1": "1 H at 0.98 Å, 1 Cu at 1.96 Å and 2 Ra at 2.82 and 2.85 Å", "O2": "1 H at 0.98 Å, 1 Cu at 1.97 Å and 3 Ra (1 at 2.82, 1 at 2.98 and 1 at 3.00 Å)", "O3": "1 H at 0.97 Å and 3 Ra (1 at 2.74, 1 at 2.93 and 1 at 3.01 Å)", "H1 and H2": "1 O at 0.98 Å, facing 1 O at 1.89 to 1.91 Å (O–H···O 161 to 169°)", "H3": "1 O at 0.97 Å, facing 1 O at 2.31 Å (O–H···O 151°)"}, "shortest_distances_of_other_pairs_Å": {"Ra–Cu": 3.59}, "lowest_mixture_of_other_formulas": [{"formula": "Ra(OH)2·H2O", "space_group": "Pmc2_1", "share_of_atoms": 0.533, "formation_energy_eV_per_atom": -1.632, "structure_is_by_analogy": true}, {"formula": "Ra(OH)2", "space_group": "P2_1/c", "share_of_atoms": 0.333, "formation_energy_eV_per_atom": -1.928, "structure_is_by_analogy": true}, {"formula": "CuO", "space_group": "C2/c", "share_of_atoms": 0.133, "formation_energy_eV_per_atom": -0.813, "structure_is_from": "the Materials Project"}], "energy_above_that_mixture_meV_per_atom": -18}, "notes_on_the_results": {"notes": ["The lowest orders that were compared lie within 1 meV per magnetic atom of each other, so in this method the crystal would order only below about 10 K, if at all, unless other pairs of spins couple more strongly.", "Through its 8 O, Ra shares edges with 4 Ra and 1 Cu, and corners with 6 Ra and 3 Cu. Through its 4 O, Cu shares edges with 2 Ra, and corners with 6 Ra.", "The relaxed crystal is itself among the listed phases, one built by analogy with a form of Ba₂CuO₆H₆.", "The magnetic order is undecided, since the lowest states are too close to rank with confidence.", "The gap depends on the order: in r²SCAN+U and on the same k-points, another state, with opposed spins and no net moment, has a gap that is 0.09 eV wider.", "Occupations of the d shells' natural orbitals, out of 1 for each spin, with U = 3 eV on Cu: Cu, majority 1.00 × 3, 0.99, 0.98 and minority 1.00 × 3, 0.98, 0.35.", "The electrons with a U may settle in several states, and this is the lowest that a search found in this cell.", "The band gap runs from the top of the valence bands at Γ in the majority spin to the bottom of the conduction bands at a point near k = (0, 0.25, 0) in the other. At their nearest, the two edges' k-points lie 0.24 Å⁻¹ apart. The least direct gap within one spin lies at Γ. Here k is in the reciprocal axes of the conventional cell."]}, "run_times": {"relaxation_and_ground_state": ["The learned potential PET-MAD, first guess at the structure, which DFT may not use (30 atoms): 17 s on 4 vCPUs (Intel Xeon).", "r²SCAN+U single point, 15 runs (spin-polarised): from 11 s (30 atoms, 24 k-points, light settings) to 76 s (30 atoms, 120 k-points) on 16 vCPUs, summing to 7.6 min.", "r²SCAN+U single point, 3 runs (30 atoms, light settings): from 17 s (24 k-points) to 39 s (18 k-points, spin-polarised) on 4 vCPUs, summing to 73 s.", "r²SCAN+U search for the lowest filling of the orbitals, 2 runs (30 atoms, 8 k-points, spin-polarised, light settings): 23 to 64 s each on 4 vCPUs.", "r²SCAN+U relaxation (30 atoms, 36 k-points, spin-polarised, 11 steps): 5.4 min on 16 vCPUs (Intel Xeon).", "r²SCAN+U single point with band energies, 3 runs (30 atoms, spin-polarised): from 20 s (24 k-points, bands at 15 k-points) to 72 s (120 k-points, bands at 74 k-points) on 16 vCPUs (Intel Xeon), summing to 2.6 min.", "r²SCAN+U+SOC single point with band energies (30 atoms, 24 k-points, bands at 15 k-points): 2.6 min on 16 vCPUs (Intel Xeon).", "Together these used 5.0 vCPU-hours."]}}